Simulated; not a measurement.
{"formula": "TlSeO4", "space_group": "R-3", "property": "refractive index and optical absorption", "method": {"name": "r²SCAN by independent particles, moved to HSE06's gap, without excitons, local fields, phonons or spin–orbit coupling", "program": "dft", "known_error": "In our tests on 54 crystals with direct gaps over 1.2 eV, it missed the refractive index measured below the gap by 3% on average, while Abbe numbers were about a quarter too high, and absorption near the edge was often only half the measured."}, "notes": ["If p, d or f levels of Tl form a band edge, spin–orbit coupling mixes them, which can brighten a weak or forbidden transition, though not one that parity forbids, and can shrink the spread between polarisations.", "The onsets share the error of HSE06's gap. In our tests on 150 semiconductors to which it gave 1 to 4 eV, HSE06 missed the measured gap by 0.3 eV on average, and was up to about 1 eV too narrow in ionic ones.", "Coordinates of k are in the reciprocal axes of the conventional cell.", "The remaining notes are on the crystal's structure and ground state.", "The gap in r²SCAN is typically 20 to 30% too narrow, by our tests."], "values": {"refractive_index_at_long_wavelengths": 1.89, "electronic_permittivity": 3.55, "refractive_index_at_589_nm": 1.93, "refractive_index_at_589_nm_by_polarisation": {"across c": 1.92, "along c": 1.95}, "birefringence_at_long_wavelengths": 0.019, "birefringence_at_589_nm": 0.025, "abbe_number": 26, "onset_of_direct_absorption_at_1_per_μm_eV": 4.08, "onset_above_band_gap_eV": 0.94, "onset_of_direct_absorption_at_10_per_μm_eV": 4.27, "direct_absorption_at_589_nm_per_μm": 0, "efficiency_of_an_ideal_solar_cell_0.5_μm_thick_by_direct_absorption_percent": 0.0}, "structure": {"cell": {"a": 5.137, "c": 25.231}, "sites": [["Tl", "3a", 0, 0, 0], ["Tl", "3b", 0, 0, 0.5], ["Se", "6c", 0, 0, 0.2421], ["O", "6c", 0, 0, 0.3063], ["O", "18f", 0.0028, 0.3065, 0.7798]], "relaxed_in": "r²SCAN", "starting_structure": "a guess, made by putting other elements into another crystal's structure, and relaxing or resizing it with learned potentials"}, "ground_state": {"method": "r²SCAN", "program": "dft", "energy_above_hull_meV_per_atom": 0, "magnetic_order": "none"}, "notes_on_the_results": {"notes": ["Every transition is moved up by 1.12 eV, which makes the least direct gap 3.96 eV, as in HSE06. The band gap in HSE06 is 3.14 eV, and without phonons nothing is absorbed between the two.", "The transition across r²SCAN's least direct gap, at the zone-boundary point k = (0, 0, 1.5), is forbidden or nearly so: its Kane energy 2|p|²/m is under 0.01 eV. The first transition at that point whose mean Kane energy is 1 eV or more lies 0.33 eV higher.", "Some polarisation reaches 1 per μm at 4.02 eV, and at 4.18 eV all of them do, a spread of 0.16 eV. By axis, it is first reached at 4.18 eV across c and 4.02 eV along c.", "Up to 11 eV, the mean ε₂, smoothed by 0.1 eV, has 6 peaks, of which the lowest in energy and the most prominent are 1.2 at 4.3 eV, 3.9 at 5.3 eV, 4.4 at 8.0 eV and 3.9 at 10.3 eV.", "Sunlight (AM1.5G) offers 1.2 mA/cm² above the band gap of 3.14 eV, of which a film 500 nm thick on a mirror, with no reflection at its front, absorbs 0.0 by direct transitions. With only the radiative loss of a perfect absorber with that gap, a film's efficiency would be 0.0%. With so indirect a gap a real film also absorbs with a phonon's help, as silicon does, and could be far more efficient."]}, "run_times": {"this_property": ["HSE06 single point with band energies (12 atoms, 49 k-points, bands at 4 k-points): 22 s on 16 vCPUs (AMD EPYC).", "r²SCAN single point with independent-particle optics (12 atoms, 108 k-points, 93 bands, k·p interpolation between the k-points): 35 s on 4 vCPUs (AMD EPYC).", "r²SCAN single point with independent-particle optics (12 atoms, 108 k-points, 1 k-point for the optics, 21 empty bands): 11 s on 4 vCPUs (AMD EPYC).", "Together these used 8.9 vCPU-minutes."]}}